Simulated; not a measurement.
{"series": "dissociative adsorption, as the site changes (reaction: Si₄H₁₀(g) → Si₂H₅* + Si₂H₅*; crystal: Si; face: (001)-2×1; cover of the other sites: H)", "what_changes": "the site", "about": "These values are gathered from the members' own records, and the series may have further members that aren't given here. A pair of members is compared in the methods that have both. The methods disagree on it if two put it in opposite orders, each by more than any stated margin, and it's otherwise too close to tell if one is within that margin. Signs are counted likewise. A percentage is null where the mean size is within the margin. Agreement between methods doesn't show that they're right.", "quantities": [{"quantity": "the barrier from the lowest earlier minimum on the surface to the saddle, in eV", "methods_and_checks": [{"for": ["at neighbouring atoms of two dimers in one row (bare Si and bare Si)"], "about": "Plane-wave PAW DFT on slabs in the DFT code, with no zero-point terms. A learned potential proposed the structures, r²SCAN+rVV10 converged them, and any other method is a single point on those. This sort of step missed our check against measurements. Against 3 measured activation energies of hydrides' and HCl's sticking on Si(001) and Ge(001), with zero-point terms added and the lowest of our mechanisms for each, r²SCAN+rVV10 was off by 0.33 eV on average (98% of their mean size), and too low in each. On the same structures the error was 0.26 eV (77%) in HSE06-D3(BJ), 0.21 eV (62%) in rev-vdW-DF2, 0.19 eV (57%) in RPBE. An apparent activation energy of sticking is only a rough measure of the saddle's energy from the gas. RPBE has no dispersion term, so can put a state that dispersion binds, as it does a large adsorbed molecule, far too high. The methods' agreement is therefore also counted without it."}, {"for": ["at the two atoms of one dimer (bare Si and bare Si)"], "about": "Plane-wave PAW DFT on slabs in the DFT code, with no zero-point terms. A learned potential proposed the structures, r²SCAN+rVV10 converged them, and any other method is a single point on those. This sort of step missed our check against measurements. Against 3 measured activation energies of hydrides' and HCl's sticking on Si(001) and Ge(001), with zero-point terms added and the lowest of our mechanisms for each, r²SCAN+rVV10 was off by 0.33 eV on average (98% of their mean size), and too low in each. On the same structures the error was 0.26 eV (77%) in HSE06-D3(BJ), 0.21 eV (62%) in rev-vdW-DF2, 0.19 eV (57%) in RPBE. An apparent activation energy of sticking is only a rough measure of the saddle's energy from the gas. RPBE has no dispersion term, so can put a state that dispersion binds, as it does a large adsorbed molecule, far too high. The methods' agreement is therefore also counted without it. A value “on a cluster” is a hybrid's on the slab, corrected to the named method on a cluster that is cut from it, and so isn't independent of that hybrid's."}], "members": [{"member": "at neighbouring atoms of two dimers in one row (bare Si and bare Si)", "note": "Its own record lists a doubt.", "r²SCAN+rVV10": 0.31, "HSE06-D3(BJ)": 0.4, "rev-vdW-DF2": 0.32, "RPBE": 0.32}, {"member": "at the two atoms of one dimer (bare Si and bare Si)", "note": "Its own record lists a doubt.", "r²SCAN+rVV10": 0.58, "HSE06-D3(BJ)": 0.65, "rev-vdW-DF2": 0.57, "RPBE": 0.52, "ωB97M-V on a cluster": 0.77}], "agreement": {"margin": 0.03, "all methods but RPBE and ωB97M-V on a cluster": {"on_each_member's_sign": {"agree": 2, "disagree": 0}, "on_each_pair's_order": {"agree": 1, "disagree": 0}}, "all methods": {"on_each_member's_sign": {"agree": 2, "disagree": 0}, "on_each_pair's_order": {"agree": 1, "disagree": 0}}, "HSE06-D3(BJ) against r²SCAN+rVV10": {"on_each_member's_sign": {"agree": 2, "disagree": 0}, "on_each_pair's_order": {"agree": 1, "disagree": 0}, "mean_difference": 0.08, "mean_absolute_difference_as_percent_of_the_mean_size": 18.0, "mean_absolute_difference_in_changes_between_members_as_percent_of_their_mean_size": 7.4}, "rev-vdW-DF2 against r²SCAN+rVV10": {"on_each_member's_sign": {"agree": 2, "disagree": 0}, "on_each_pair's_order": {"agree": 1, "disagree": 0}, "mean_difference": 0.0, "mean_absolute_difference_as_percent_of_the_mean_size": 2.2, "mean_absolute_difference_in_changes_between_members_as_percent_of_their_mean_size": 7.4}, "RPBE against r²SCAN+rVV10": {"on_each_member's_sign": {"agree": 2, "disagree": 0}, "on_each_pair's_order": {"agree": 1, "disagree": 0}, "mean_difference": -0.025, "mean_absolute_difference_as_percent_of_the_mean_size": 7.9, "mean_absolute_difference_in_changes_between_members_as_percent_of_their_mean_size": 25.9}}}, {"quantity": "the largest rise on the whole way from the reactants to the products, any desorption included, in eV", "methods_and_checks": [{"for": ["at neighbouring atoms of two dimers in one row (bare Si and bare Si)"], "about": "Plane-wave PAW DFT on slabs in the DFT code, with no zero-point terms. A learned potential proposed the structures, r²SCAN+rVV10 converged them, and any other method is a single point on those. This sort of step missed our check against measurements. Against 3 measured activation energies of hydrides' and HCl's sticking on Si(001) and Ge(001), with zero-point terms added and the lowest of our mechanisms for each, r²SCAN+rVV10 was off by 0.33 eV on average (98% of their mean size), and too low in each. On the same structures the error was 0.26 eV (77%) in HSE06-D3(BJ), 0.21 eV (62%) in rev-vdW-DF2, 0.19 eV (57%) in RPBE. An apparent activation energy of sticking is only a rough measure of the saddle's energy from the gas. RPBE has no dispersion term, so can put a state that dispersion binds, as it does a large adsorbed molecule, far too high. The methods' agreement is therefore also counted without it."}, {"for": ["at the two atoms of one dimer (bare Si and bare Si)"], "about": "Plane-wave PAW DFT on slabs in the DFT code, with no zero-point terms. A learned potential proposed the structures, r²SCAN+rVV10 converged them, and any other method is a single point on those. This sort of step missed our check against measurements. Against 3 measured activation energies of hydrides' and HCl's sticking on Si(001) and Ge(001), with zero-point terms added and the lowest of our mechanisms for each, r²SCAN+rVV10 was off by 0.33 eV on average (98% of their mean size), and too low in each. On the same structures the error was 0.26 eV (77%) in HSE06-D3(BJ), 0.21 eV (62%) in rev-vdW-DF2, 0.19 eV (57%) in RPBE. An apparent activation energy of sticking is only a rough measure of the saddle's energy from the gas. RPBE has no dispersion term, so can put a state that dispersion binds, as it does a large adsorbed molecule, far too high. The methods' agreement is therefore also counted without it. A value “on a cluster” is a hybrid's on the slab, corrected to the named method on a cluster that is cut from it, and so isn't independent of that hybrid's."}], "members": [{"member": "at neighbouring atoms of two dimers in one row (bare Si and bare Si)", "note": "Its own record lists a doubt.", "r²SCAN+rVV10": 0.31, "HSE06-D3(BJ)": 0.4, "rev-vdW-DF2": 0.32, "RPBE": 0.59}, {"member": "at the two atoms of one dimer (bare Si and bare Si)", "note": "Its own record lists a doubt.", "r²SCAN+rVV10": 0.58, "HSE06-D3(BJ)": 0.65, "rev-vdW-DF2": 0.57, "RPBE": 0.86, "ωB97M-V on a cluster": 0.77}], "agreement": {"margin": 0.03, "all methods but RPBE and ωB97M-V on a cluster": {"on_each_member's_sign": {"agree": 2, "disagree": 0}, "on_each_pair's_order": {"agree": 1, "disagree": 0}}, "all methods": {"on_each_member's_sign": {"agree": 2, "disagree": 0}, "on_each_pair's_order": {"agree": 1, "disagree": 0}}, "HSE06-D3(BJ) against r²SCAN+rVV10": {"on_each_member's_sign": {"agree": 2, "disagree": 0}, "on_each_pair's_order": {"agree": 1, "disagree": 0}, "mean_difference": 0.08, "mean_absolute_difference_as_percent_of_the_mean_size": 18.0, "mean_absolute_difference_in_changes_between_members_as_percent_of_their_mean_size": 7.4}, "rev-vdW-DF2 against r²SCAN+rVV10": {"on_each_member's_sign": {"agree": 2, "disagree": 0}, "on_each_pair's_order": {"agree": 1, "disagree": 0}, "mean_difference": 0.0, "mean_absolute_difference_as_percent_of_the_mean_size": 2.2, "mean_absolute_difference_in_changes_between_members_as_percent_of_their_mean_size": 7.4}, "RPBE against r²SCAN+rVV10": {"on_each_member's_sign": {"agree": 2, "disagree": 0}, "on_each_pair's_order": {"agree": 1, "disagree": 0}, "mean_difference": 0.28, "mean_absolute_difference_as_percent_of_the_mean_size": 62.9, "mean_absolute_difference_in_changes_between_members_as_percent_of_their_mean_size": 0.0}}}, {"quantity": "the saddle's energy from the gas, in eV", "methods_and_checks": [{"for": ["at neighbouring atoms of two dimers in one row (bare Si and bare Si)"], "about": "Plane-wave PAW DFT on slabs in the DFT code, with no zero-point terms. A learned potential proposed the structures, r²SCAN+rVV10 converged them, and any other method is a single point on those. This sort of step missed our check against measurements. Against 3 measured activation energies of hydrides' and HCl's sticking on Si(001) and Ge(001), with zero-point terms added and the lowest of our mechanisms for each, r²SCAN+rVV10 was off by 0.33 eV on average (98% of their mean size), and too low in each. On the same structures the error was 0.26 eV (77%) in HSE06-D3(BJ), 0.21 eV (62%) in rev-vdW-DF2, 0.19 eV (57%) in RPBE. An apparent activation energy of sticking is only a rough measure of the saddle's energy from the gas. RPBE has no dispersion term, so can put a state that dispersion binds, as it does a large adsorbed molecule, far too high. The methods' agreement is therefore also counted without it."}, {"for": ["at the two atoms of one dimer (bare Si and bare Si)"], "about": "Plane-wave PAW DFT on slabs in the DFT code, with no zero-point terms. A learned potential proposed the structures, r²SCAN+rVV10 converged them, and any other method is a single point on those. This sort of step missed our check against measurements. Against 3 measured activation energies of hydrides' and HCl's sticking on Si(001) and Ge(001), with zero-point terms added and the lowest of our mechanisms for each, r²SCAN+rVV10 was off by 0.33 eV on average (98% of their mean size), and too low in each. On the same structures the error was 0.26 eV (77%) in HSE06-D3(BJ), 0.21 eV (62%) in rev-vdW-DF2, 0.19 eV (57%) in RPBE. An apparent activation energy of sticking is only a rough measure of the saddle's energy from the gas. RPBE has no dispersion term, so can put a state that dispersion binds, as it does a large adsorbed molecule, far too high. The methods' agreement is therefore also counted without it. A value “on a cluster” is a hybrid's on the slab, corrected to the named method on a cluster that is cut from it, and so isn't independent of that hybrid's."}], "members": [{"member": "at neighbouring atoms of two dimers in one row (bare Si and bare Si)", "note": "Its own record lists a doubt.", "r²SCAN+rVV10": -0.35, "HSE06-D3(BJ)": -0.63, "rev-vdW-DF2": -0.57, "RPBE": 0.59}, {"member": "at the two atoms of one dimer (bare Si and bare Si)", "note": "Its own record lists a doubt.", "r²SCAN+rVV10": -0.16, "HSE06-D3(BJ)": -0.45, "rev-vdW-DF2": -0.18, "RPBE": 0.86, "ωB97M-V on a cluster": -0.18}], "agreement": {"margin": 0.03, "all methods but RPBE and ωB97M-V on a cluster": {"on_each_member's_sign": {"agree": 2, "disagree": 0}, "on_each_pair's_order": {"agree": 1, "disagree": 0}}, "all methods": {"on_each_member's_sign": {"agree": 0, "disagree": 2}, "on_each_pair's_order": {"agree": 1, "disagree": 0}}, "HSE06-D3(BJ) against r²SCAN+rVV10": {"on_each_member's_sign": {"agree": 2, "disagree": 0}, "on_each_pair's_order": {"agree": 1, "disagree": 0}, "mean_difference": -0.285, "mean_absolute_difference_as_percent_of_the_mean_size": 111.8, "mean_absolute_difference_in_changes_between_members_as_percent_of_their_mean_size": 5.3}, "rev-vdW-DF2 against r²SCAN+rVV10": {"on_each_member's_sign": {"agree": 2, "disagree": 0}, "on_each_pair's_order": {"agree": 1, "disagree": 0}, "mean_difference": -0.12, "mean_absolute_difference_as_percent_of_the_mean_size": 47.1, "mean_absolute_difference_in_changes_between_members_as_percent_of_their_mean_size": 105.3}, "RPBE against r²SCAN+rVV10": {"on_each_member's_sign": {"agree": 0, "disagree": 2}, "on_each_pair's_order": {"agree": 1, "disagree": 0}, "mean_difference": 0.98, "mean_absolute_difference_as_percent_of_the_mean_size": 384.3, "mean_absolute_difference_in_changes_between_members_as_percent_of_their_mean_size": 42.1}}}, {"quantity": "the adsorption energy, in eV", "methods_and_checks": [{"for": ["at neighbouring atoms of two dimers in one row (bare Si and bare Si)"], "about": "Plane-wave PAW DFT on slabs in the DFT code, with no zero-point terms. A learned potential proposed the structures, r²SCAN+rVV10 converged them, and any other method is a single point on those. This sort of step missed our check against measurements. Against 3 measured activation energies of hydrides' and HCl's sticking on Si(001) and Ge(001), with zero-point terms added and the lowest of our mechanisms for each, r²SCAN+rVV10 was off by 0.33 eV on average (98% of their mean size), and too low in each. On the same structures the error was 0.26 eV (77%) in HSE06-D3(BJ), 0.21 eV (62%) in rev-vdW-DF2, 0.19 eV (57%) in RPBE. An apparent activation energy of sticking is only a rough measure of the saddle's energy from the gas. RPBE has no dispersion term, so can put a state that dispersion binds, as it does a large adsorbed molecule, far too high. The methods' agreement is therefore also counted without it."}, {"for": ["at the two atoms of one dimer (bare Si and bare Si)"], "about": "Plane-wave PAW DFT on slabs in the DFT code, with no zero-point terms. A learned potential proposed the structures, r²SCAN+rVV10 converged them, and any other method is a single point on those. This sort of step missed our check against measurements. Against 3 measured activation energies of hydrides' and HCl's sticking on Si(001) and Ge(001), with zero-point terms added and the lowest of our mechanisms for each, r²SCAN+rVV10 was off by 0.33 eV on average (98% of their mean size), and too low in each. On the same structures the error was 0.26 eV (77%) in HSE06-D3(BJ), 0.21 eV (62%) in rev-vdW-DF2, 0.19 eV (57%) in RPBE. An apparent activation energy of sticking is only a rough measure of the saddle's energy from the gas. RPBE has no dispersion term, so can put a state that dispersion binds, as it does a large adsorbed molecule, far too high. The methods' agreement is therefore also counted without it. A value “on a cluster” is a hybrid's on the slab, corrected to the named method on a cluster that is cut from it, and so isn't independent of that hybrid's."}], "members": [{"member": "at neighbouring atoms of two dimers in one row (bare Si and bare Si)", "note": "Its own record lists a doubt.", "r²SCAN+rVV10": -0.66, "HSE06-D3(BJ)": -1.02, "rev-vdW-DF2": -0.88, "RPBE": 0.28}, {"member": "at the two atoms of one dimer (bare Si and bare Si)", "note": "Its own record lists a doubt.", "r²SCAN+rVV10": -0.74, "HSE06-D3(BJ)": -1.1, "rev-vdW-DF2": -0.75, "RPBE": 0.33, "ωB97M-V on a cluster": -0.95}], "agreement": {"margin": 0.03, "all methods but RPBE and ωB97M-V on a cluster": {"on_each_member's_sign": {"agree": 2, "disagree": 0}, "on_each_pair's_order": {"agree": 0, "disagree": 1}}, "all methods": {"on_each_member's_sign": {"agree": 0, "disagree": 2}, "on_each_pair's_order": {"agree": 0, "disagree": 1}}, "HSE06-D3(BJ) against r²SCAN+rVV10": {"on_each_member's_sign": {"agree": 2, "disagree": 0}, "on_each_pair's_order": {"agree": 1, "disagree": 0}, "mean_difference": -0.36, "mean_absolute_difference_as_percent_of_the_mean_size": 51.4, "mean_absolute_difference_in_changes_between_members_as_percent_of_their_mean_size": 0.0}, "rev-vdW-DF2 against r²SCAN+rVV10": {"on_each_member's_sign": {"agree": 2, "disagree": 0}, "on_each_pair's_order": {"agree": 0, "disagree": 1}, "mean_difference": -0.115, "mean_absolute_difference_as_percent_of_the_mean_size": 16.4, "mean_absolute_difference_in_changes_between_members_as_percent_of_their_mean_size": 262.5}, "RPBE against r²SCAN+rVV10": {"on_each_member's_sign": {"agree": 0, "disagree": 2}, "on_each_pair's_order": {"agree": 0, "disagree": 1}, "mean_difference": 1.01, "mean_absolute_difference_as_percent_of_the_mean_size": 143.6, "mean_absolute_difference_in_changes_between_members_as_percent_of_their_mean_size": 162.5}}}, {"quantity": "the reaction energy, in eV", "methods_and_checks": [{"for": ["at neighbouring atoms of two dimers in one row (bare Si and bare Si)"], "about": "Plane-wave PAW DFT on slabs in the DFT code, with no zero-point terms. A learned potential proposed the structures, r²SCAN+rVV10 converged them, and any other method is a single point on those. This sort of step missed our check against measurements. Against 3 measured activation energies of hydrides' and HCl's sticking on Si(001) and Ge(001), with zero-point terms added and the lowest of our mechanisms for each, r²SCAN+rVV10 was off by 0.33 eV on average (98% of their mean size), and too low in each. On the same structures the error was 0.26 eV (77%) in HSE06-D3(BJ), 0.21 eV (62%) in rev-vdW-DF2, 0.19 eV (57%) in RPBE. An apparent activation energy of sticking is only a rough measure of the saddle's energy from the gas. RPBE has no dispersion term, so can put a state that dispersion binds, as it does a large adsorbed molecule, far too high. The methods' agreement is therefore also counted without it."}, {"for": ["at the two atoms of one dimer (bare Si and bare Si)"], "about": "Plane-wave PAW DFT on slabs in the DFT code, with no zero-point terms. A learned potential proposed the structures, r²SCAN+rVV10 converged them, and any other method is a single point on those. This sort of step missed our check against measurements. Against 3 measured activation energies of hydrides' and HCl's sticking on Si(001) and Ge(001), with zero-point terms added and the lowest of our mechanisms for each, r²SCAN+rVV10 was off by 0.33 eV on average (98% of their mean size), and too low in each. On the same structures the error was 0.26 eV (77%) in HSE06-D3(BJ), 0.21 eV (62%) in rev-vdW-DF2, 0.19 eV (57%) in RPBE. An apparent activation energy of sticking is only a rough measure of the saddle's energy from the gas. RPBE has no dispersion term, so can put a state that dispersion binds, as it does a large adsorbed molecule, far too high. The methods' agreement is therefore also counted without it. A value “on a cluster” is a hybrid's on the slab, corrected to the named method on a cluster that is cut from it, and so isn't independent of that hybrid's."}], "members": [{"member": "at neighbouring atoms of two dimers in one row (bare Si and bare Si)", "note": "Its own record lists a doubt.", "r²SCAN+rVV10": -2.92, "HSE06-D3(BJ)": -3.27, "rev-vdW-DF2": -2.93, "RPBE": -1.84}, {"member": "at the two atoms of one dimer (bare Si and bare Si)", "note": "Its own record lists a doubt.", "r²SCAN+rVV10": -2.87, "HSE06-D3(BJ)": -3.2, "rev-vdW-DF2": -2.7, "RPBE": -1.56}], "agreement": {"margin": 0.03, "all methods but RPBE": {"on_each_member's_sign": {"agree": 2, "disagree": 0}, "on_each_pair's_order": {"agree": 1, "disagree": 0}}, "all methods": {"on_each_member's_sign": {"agree": 2, "disagree": 0}, "on_each_pair's_order": {"agree": 1, "disagree": 0}}, "HSE06-D3(BJ) against r²SCAN+rVV10": {"on_each_member's_sign": {"agree": 2, "disagree": 0}, "on_each_pair's_order": {"agree": 1, "disagree": 0}, "mean_difference": -0.34, "mean_absolute_difference_as_percent_of_the_mean_size": 11.7, "mean_absolute_difference_in_changes_between_members_as_percent_of_their_mean_size": 40.0}, "rev-vdW-DF2 against r²SCAN+rVV10": {"on_each_member's_sign": {"agree": 2, "disagree": 0}, "on_each_pair's_order": {"agree": 1, "disagree": 0}, "mean_difference": 0.08, "mean_absolute_difference_as_percent_of_the_mean_size": 3.1, "mean_absolute_difference_in_changes_between_members_as_percent_of_their_mean_size": 360.0}, "RPBE against r²SCAN+rVV10": {"on_each_member's_sign": {"agree": 2, "disagree": 0}, "on_each_pair's_order": {"agree": 1, "disagree": 0}, "mean_difference": 1.19, "mean_absolute_difference_as_percent_of_the_mean_size": 41.3, "mean_absolute_difference_in_changes_between_members_as_percent_of_their_mean_size": 460.0}}}]}